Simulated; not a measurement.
{"formula": "NbFeOsAl", "space_group": "F-43m", "property": "spin–orbit splittings at the band edges", "method": {"name": "r²SCAN with spin–orbit coupling", "program": "dft", "known_error": "In our tests on 11 semiconductors with no atom heavier than tellurium, r²SCAN's split-off energies were typically 5% under the measured ones (in Carrier and Wei, arXiv:cond-mat/0403409), while its gaps are usually too narrow, and its spin splittings have had only one test against measurement (Sakano et al., arXiv:1205.3005)."}, "notes": ["The bands, and so the gap, were made self-consistent with spin–orbit coupling, with no atom moved.", "Coordinates of k are in the reciprocal axes of the conventional cell.", "The remaining notes are on the crystal's structure and ground state.", "r²SCAN puts the magnetic metals Cr, Fe and Co too low in energy beside many of their compounds, so one that has been made can seem unstable, most of all where that element is among its competing phases.", "In an intermetallic compound, boride, carbide or silicide of a transition metal, the gap in r²SCAN can be too wide as well as too narrow."], "values": {"r²SCAN_gap_without_the_coupling_eV": 0.12, "r²SCAN_gap_with_the_coupling_eV": 0.12, "valence_top_at": "near k = (0.03, 0.01, 0.01)", "conduction_bottom_at": "X", "valence_split_off_energy_eV": 0.006, "valence_spin_splitting_meV": 3, "conduction_spin_splitting_meV": 0, "conduction_spin_splitting_coefficient_α_eV_Å": "under 0.05"}, "structure": {"cell": {"a": 6.063}, "sites": [["Nb", "4a", 0, 0, 0], ["Fe", "4c", 0.25, 0.25, 0.25], ["Os", "4d", 0.75, 0.75, 0.75], ["Al", "4b", 0.5, 0.5, 0.5]], "relaxed_in": "r²SCAN", "starting_structure": "a calculated one from the Open Quantum Materials Database"}, "ground_state": {"method": "r²SCAN", "program": "dft", "energy_above_hull_meV_per_atom": 14, "magnetic_order": "none"}, "notes_on_the_results": {"notes": ["Without the coupling, the valence edge at Γ is a threefold level. With it, the edge there is twofold, counting spins, and a fourfold level lies 5.5 meV lower, which is the split-off energy. The coupling has the reverse of its sign in p orbitals, so papers often give this energy a minus sign.", "Without the coupling, the conduction edge isn't a threefold level that lies clear of the other bands, so it gets no split-off energy.", "Spins at the valence edge: the band's two branches lie 2.8 meV apart. The edge lies 0.037 Å⁻¹ from Γ, where time reversal makes them meet, and 5.0 meV higher than the band there. That is more than the splitting, so the edge has been moved by something else, and no linear coefficient describes it.", "Spins at the conduction edge: the band's two branches lie within 1 meV of each other. Near X they have no splitting that is linear in k, or one with a coefficient under 0.05 eV Å."]}, "run_times": {"this_property": ["r²SCAN+SOC single point with band energies (4 atoms, 7×7×7 k-mesh, with a search for the band edges over many further k-points): 19 s on 4 vCPUs (Intel Xeon)."]}}